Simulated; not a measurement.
{"formula": "BP", "space_group": "F-43m", "property": "the electronic and static permittivities, Born charges and optical vibrations at Γ", "method": {"name": "the dielectric response, starting from the crystal as relaxed in r²SCAN", "program": "our DFT code", "run_in": "r²SCAN", "as_run": ["Our DFT code calculated the response to a field and the vibrations at Γ by perturbation theory in r²SCAN, for the relaxed crystal. The k-mesh may be coarse for the vibrations. It wasn't refined further, since a small error in their forces would change the static permittivity by under 4%."], "by_quantity": ["birefringence: r²SCAN, of the electrons alone, at long wavelengths; in size", "refractive index: r²SCAN, of the electrons alone, at long wavelengths"], "in_general": "Perturbation theory gives the electronic permittivity and, except in most magnets, the Born charges. Where it can't take the ground state's functional, another stands in. Harmonic vibrations give the ions' part. Against measurements, r²SCAN's electronic permittivity was typically 5% off (HSE06's 2%), at worst 31% high or 66% low, and the top frequency 3%. Across 120 crystals, r²SCAN's static permittivity was typically 4% off below 20, and 21% above. Our DFT code gives the electrons' response and force constants. A repeat uses VASP. Our own scripts take slopes where runs give only forces or Berry phases, impose symmetry and sum rules, find the modes, and apply Gonze and Lee's formulas."}, "notes": ["Our DFT code calculated the response to a field and the vibrations at Γ by perturbation theory in r²SCAN, for the relaxed crystal. The k-mesh may be coarse for the vibrations. It wasn't refined further, since a small error in their forces would change the static permittivity by under 4%."], "values": {"electronic_permittivity": 8.74, "static_permittivity": 8.8, "refractive_index": 2.957, "birefringence": 0, "lowest_optical_vibration_at_Γ_in_cm⁻¹": 819, "highest_vibration_at_Γ_without_the_longitudinal_shift_in_cm⁻¹": 819, "highest_vibration_at_Γ_with_the_longitudinal_shift_in_cm⁻¹": 823}, "structure": {"cell": {"a": 4.537}, "sites": [["B", "4a", 0, 0, 0], ["P", "4c", 0.25, 0.25, 0.25]], "relaxed_in": "r²SCAN", "starting_structure": "a measured one from the Crystallography Open Database"}, "notes_on_the_results": {"notes": ["Electronic permittivity ε∞, with the ions held: 8.74. Well below the gap and above the vibrations, the mean gives a refractive index of 2.957.", "Born charges in e, as means over directions: B −0.46, P +0.46.", "Static permittivity, with the ions free and the cell held: 8.83. The ions' part comes from the vibration at 819 cm⁻¹, whose kinetic energy is 74% B and 26% P.", "Optical vibrations at Γ, without the longitudinal shift, in cm⁻¹: 819* (×3). Those marked * are infrared-active. With the field that a long polar wave brings, the highest frequency in any direction is 823 cm⁻¹."]}, "run_times": {"this_calculation": ["Our DFT code, r²SCAN DFPT Γ-point phonons, permittivity and Born charges with their ground state (2 atoms, 7×7×7 k-mesh, 8×8×8 k-mesh for the field's response in a reduced basis): 10 s on 4 vCPUs (Intel Xeon)."]}}